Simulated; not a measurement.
{"formula": "CaRh2Al8", "space_group": "Pbam", "property": "electric field gradients and quadrupole couplings", "method": {"name": "r²SCAN", "program": "dft", "known_error": "In our tests on 74 crystals, 83 quadrupole couplings of various elements lay typically 10% from the measured ones, and within 25% four times in five, though small ones can be far off."}, "notes": ["The gradients are for atoms at rest. Vzz is the tensor's principal value of largest size. A coupling is the size of eQVzz/h, for the isotope's tabulated quadrupole moment Q (Stone, IAEA, INDC(NDS)-0833, 2021). A site's number counts its element's sites in the structure's order."], "caution": "Some of these results are doubtful; see the notes after them.", "values": {"sites": {"Ca": {"Vzz_1e21_V_per_m2": -1.58, "asymmetry": 0.68, "isotope": "43Ca", "quadrupole_coupling_size_MHz": 1.56, "highest_NQR_line_MHz": 0.317}, "Rh1": {"Vzz_1e21_V_per_m2": 1.57, "asymmetry": 0.93}, "Rh2": {"Vzz_1e21_V_per_m2": -4.83, "asymmetry": 0.16}, "Al1": {"Vzz_1e21_V_per_m2": -4.94, "asymmetry": 0.17, "Vzz_axis": "towards a neighbouring Rh", "isotope": "27Al", "quadrupole_coupling_size_MHz": 17.5, "highest_NQR_line_MHz": 5.22}, "Al2": {"Vzz_1e21_V_per_m2": 4.49, "asymmetry": 0.62, "Vzz_axis": "at 88° to its shortest bond (to Rh)", "isotope": "27Al", "quadrupole_coupling_size_MHz": 15.9, "highest_NQR_line_MHz": 4.49}, "Al3": {"Vzz_1e21_V_per_m2": -4.92, "asymmetry": 0.12, "Vzz_axis": "towards a neighbouring Rh", "isotope": "27Al", "quadrupole_coupling_size_MHz": 17.4, "highest_NQR_line_MHz": 5.21}, "Al4": {"Vzz_1e21_V_per_m2": -4.76, "asymmetry": 0.38, "Vzz_axis": "towards a neighbouring Rh", "isotope": "27Al", "quadrupole_coupling_size_MHz": 16.9, "highest_NQR_line_MHz": 4.92}, "Al5": {"Vzz_1e21_V_per_m2": 0.87, "asymmetry": 0.18, "Vzz_axis": "at 83° to its shortest bond (to Rh)", "isotope": "27Al", "quadrupole_coupling_size_MHz": 3.07, "highest_NQR_line_MHz": 0.914}, "Al6": {"Vzz_1e21_V_per_m2": 0.94, "asymmetry": 0.96, "Vzz_axis": "at 83° to its shortest bond (to Rh)", "isotope": "27Al", "quadrupole_coupling_size_MHz": 3.34, "highest_NQR_line_MHz": 0.89}, "Al7": {"Vzz_1e21_V_per_m2": 1.21, "asymmetry": 0.82, "Vzz_axis": "along b", "isotope": "27Al", "quadrupole_coupling_size_MHz": 4.28, "highest_NQR_line_MHz": 1.17}, "Al8": {"Vzz_1e21_V_per_m2": 2.13, "asymmetry": 0.19, "Vzz_axis": "at 79° to its shortest bond (to Rh)", "isotope": "27Al", "quadrupole_coupling_size_MHz": 7.55, "highest_NQR_line_MHz": 2.25}, "Al9": {"Vzz_1e21_V_per_m2": 2.48, "asymmetry": 0.22, "Vzz_axis": "at 79° to its shortest bond (to Rh)", "isotope": "27Al", "quadrupole_coupling_size_MHz": 8.79, "highest_NQR_line_MHz": 2.61}}}, "structure": {"cell": {"a": 12.589, "b": 14.712, "c": 4.077}, "sites": [["Ca", "4g", 0.1577, 0.1812, 0], ["Rh", "4g", 0.0345, 0.5959, 0], ["Rh", "4g", 0.153, 0.9037, 0], ["Al", "2a", 0, 0, 0], ["Al", "2d", 0, 0.5, 0.5], ["Al", "4g", 0.0983, 0.7476, 0], ["Al", "4g", 0.1599, 0.4569, 0], ["Al", "4h", 0.0246, 0.8675, 0.5], ["Al", "4h", 0.0473, 0.3164, 0.5], ["Al", "4h", 0.1632, 0.6226, 0.5], ["Al", "4h", 0.1682, 0.0108, 0.5], ["Al", "4h", 0.2382, 0.8237, 0.5]], "relaxed_in": "r²SCAN", "starting_structure": "a guess, made by putting other elements into a known structure and scaling its cell"}, "ground_state": {"method": "r²SCAN", "program": "dft", "energy_above_hull_meV_per_atom": 4, "magnetic_order": "none"}, "notes_on_the_results": {"notes": ["By Löwdin's projections, Al1's p orbital along the axis of Vzz holds 0.82 electrons, and the two across it 0.65 each on average; Al3's p orbital along the axis of Vzz holds 0.82 electrons, and the two across it 0.66 each on average; Al4's p orbital along the axis of Vzz holds 0.80 electrons, and the two across it 0.58 each on average. These counts move charge from anions to cations, so they compare only between sites with like neighbours, and to about 0.03 electron. In our tests such counts followed large changes of a gradient, but not always those of about 10%.", "At Ca, Rh1 and Rh2, a coarser mesh of k-points may change the gradient by up to a quarter, or by 0.04 × 10²¹ V/m² where it is small.", "Where the asymmetry is near 1, Vzz's sign and axis say little."]}, "run_times": {"this_property": ["r²SCAN single point with electric field gradients, 2 runs (44 atoms): 25 s (84 k-points) and 50 s (132 k-points) on 16 vCPUs (Intel Xeon).", "r²SCAN single point (44 atoms, 112 k-points): 61 s on 16 vCPUs (Intel Xeon).", "Together these used 36 vCPU-minutes."]}}